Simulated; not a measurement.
{"formula": "Ba2SrInO", "space_group": "P4/mmm", "property": "relaxed structure and formation energy", "method": {"name": "r²SCAN+rVV10", "program": "dft"}, "notes": ["A learned potential took the relaxation's first steps, and DFT finished it. No distortion of lower symmetry was looked for, except any that an order of spins or orbitals brings, so the crystal may be unstable against one.", "The hull is built from a list of measured and predicted phases of these elements, in the same method. Most of those were relaxed by a learned potential and then loosely by DFT, which in a few left the potential's cell as it was.", "The states at the Fermi level are averaged over about 0.1 eV.", "The formation energy is relative to bcc Ba, fcc Sr (ferromagnetic in r²SCAN+rVV10, unlike the real metal; the moments lower that metal by about 8 meV per Sr atom), fcc In and O₂ molecules.", "Our list of phases has no other structure of this formula, so none was compared."], "caution": "Some of these results are doubtful; see the notes after them.", "values": {"formation_energy_eV_per_atom": -1.452, "energy_above_hull_meV_per_atom": 31, "cohesive_energy_eV_per_atom": 3.83, "band_gap_eV": 0.0, "states_at_fermi_level_per_eV_per_atom": 0.36, "unenhanced_sommerfeld_coefficient_mJ_per_K2_per_mol_of_atoms": 0.85, "density_g_per_cm3": 5.26, "volume_Å3_per_atom": 31.13, "magnetic_order": "antiferromagnetic", "kind_of_order_is_decided_in_this_method": true, "net_moment_μB_per_formula_unit": 0.0, "dimensions_of_bonding": 3, "is_polar": false, "nearest_neighbours_Å": {"Sr–O": 2.54, "Ba–O": 2.77, "Ba–In": 3.76}, "neighbours": {"Ba": "2 O at 2.77 Å (180° apart), 4 Sr at 3.76 Å and 4 In at 3.76 Å", "Sr": "2 O at 2.54 Å (180° apart), 8 Ba at 3.76 Å and 4 In at 3.92 Å", "In": "8 Ba at 3.76 Å and 4 Sr at 3.92 Å [cuboctahedron]", "O": "2 Sr at 2.54 Å and 4 Ba at 2.77 Å [OSr₂Ba₄ octahedron]"}, "shortest_distances_of_other_pairs_Å": {"Ba–Ba": 3.92}, "lowest_mixture_of_other_formulas": [{"formula": "Ba28In11", "space_group": "Imm2", "share_of_atoms": 0.459, "formation_energy_eV_per_atom": -0.398, "structure_is_by_analogy": true}, {"formula": "SrO", "space_group": "Fm-3m", "share_of_atoms": 0.4, "formation_energy_eV_per_atom": -3.043, "structure_is_from": "the Materials Project"}, {"formula": "BaIn", "space_group": "Cmcm", "share_of_atoms": 0.141, "formation_energy_eV_per_atom": -0.594, "structure_is_from": "the Materials Project"}], "energy_above_that_mixture_meV_per_atom": 31}, "structure": {"cell": {"a": 5.538, "c": 5.075}, "sites": [["Ba", "2e", 0, 0.5, 0.5], ["Sr", "1a", 0, 0, 0], ["In", "1c", 0.5, 0.5, 0], ["O", "1b", 0, 0, 0.5]], "relaxed_in": "r²SCAN+rVV10", "before_relaxation": {"source": "a calculated one from the Alexandria database", "space_group": "P4/mmm", "cell": {"a": 5.658, "c": 5.096}, "sites": [["Ba", "2e", 0, 0.5, 0.5], ["Sr", "1a", 0, 0, 0], ["In", "1c", 0.5, 0.5, 0], ["O", "1b", 0, 0, 0.5]]}}, "notes_on_the_results": {"notes": ["Only some starts reach its moments, and DFT often gives such a metal moments that the real one lacks, so this one's may not be real."], "on_the_method": {"known_error": "On compounds with a large volume per atom in our tests, it missed measured formation enthalpies by 0.06 eV per atom and volumes by 1.7% on average. Its competing phases and elements may have used any of our builds. Put on one zero, their energies agreed within 0.13 meV per atom in nine of ten, but about one magnetic run in fifty ended in another state."}}, "run_times": {"relaxation_and_ground_state": ["The learned potential PET-MAD, first guess at the structure, which DFT may not use (5 atoms): 10 s on 4 vCPUs (Intel Xeon).", "r²SCAN+rVV10 single point, 10 runs: from 7 s (5 atoms, 250 k-points, light settings) to 49 s (10 atoms, 128 k-points, spin-polarised, light settings) on 4 vCPUs (Intel Xeon), summing to 3.5 min.", "r²SCAN+rVV10 single point, 3 runs (10 atoms, spin-polarised): from 5 s (128 k-points, light settings) to 12 s (294 k-points) on 16 vCPUs, summing to 22 s.", "r²SCAN+rVV10 relaxation, 2 runs (5 atoms, 250 k-points, spin-polarised, 5 steps): 10 to 49 s each on 16 vCPUs.", "r²SCAN+rVV10 single point with band energies (10 atoms, 294 k-points, bands at 91 k-points, spin-polarised): 13 s on 16 vCPUs (AMD EPYC).", "Together these used 40 vCPU-minutes."]}}